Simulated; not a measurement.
{"formula": "GaAl4Sb5", "space_group": "Imm2", "property": "point defect", "of": {"defect": "Si on Al's site", "site": ["Al", "4d", 0, 0.4004, 0.0001]}, "method": {"name": "r²SCAN+rVV10 supercell at one k-point, searched from several starting structures in PBEsol, corrected for its size, and set against HSE06's band edges", "program": "VASP 6.6.1, with our DFT code for the band edges and the permittivity, and pydefect 0.10.1 for the correction", "known_error": "Twenty donors' levels were 0.15 eV from measured ones on average, but the seven deeper than 0.1 eV were 0.4 off and the worst 1.4; formation energies were 0.5 eV off for Schottky and Frenkel pairs, nearly all in halides, and a like calculation of neutral oxygen vacancies was 0.8 eV off."}, "notes": ["Charges from +1 to −1 were calculated, in a supercell of 50 atoms whose images lie 10.7 Å apart. There, at one mean-value k-point, away from Γ, VASP relaxed twelve defect structures with PBEsol, and then, with r²SCAN+rVV10, the best at each charge that the defect held. A relaxation stops, often at its first step in the second functional, once it is predicted to gain under 4 meV more in the first or 8 meV in the second, and that gain is counted. One that runs out of steps may have up to 50 meV left. The size correction (after Kumagai and Oba) uses a static permittivity of 12.2 to 12.3 by axis. Of two sites it is on the one that is lowest at a charge of +1, by 0.02 eV in PBEsol. Its other charges were started only there, and on another site its levels may differ.", "Only the nearest neighbours are listed, so longer bonds may be left out.", "The remaining notes are on the crystal's structure and ground state.", "The gap in r²SCAN+rVV10 is typically 20 to 30% too narrow, by our tests.", "With spin–orbit coupling a gap in r²SCAN+rVV10 is usually too narrow, so it needn't be nearer the real one than the gap without."], "values": {"host_band_gap_eV": 1.6, "stable_charges": [1, -1], "further_charges_may_be_stable": true, "transition_levels": [{"charges": "+1/-1", "above_valence_band_eV": 1.38, "below_conduction_band_eV": 0.22}], "formation_energy_with_fermi_level_at_valence_band_top_eV": {"+1": 0.08, "0": 1.47, "-1": 2.85}, "formation_energy_with_fermi_level_in_mid_gap_eV": 0.88, "growth_for_these_energies": {"favours_the_defect": "most", "chemical_potentials_from_elements_at_0_K_eV": {"Si": 0.0, "Al": -0.47}, "in_equilibrium_with": ["elemental Sb", "elemental Si", "solid GaSb from the Materials Project"]}, "capture_of_a_carrier": {"charge_before": -1, "captures": "hole", "zero_phonon_line_eV": 1.38, "relaxation_energy_eV": 1.16, "mean_phonon_energy_meV": null, "huang_rhys_factor": null, "classical_barrier_to_nonradiative_capture_eV": null, "emission_peak_if_radiative_eV": null, "emission_width_at_300_K_eV": null}}, "structure": {"cell": {"a": 4.35, "b": 21.729, "c": 6.142}, "sites": [["Ga", "2a", 0, 0, 0], ["Al", "4d", 0, 0.1996, 0.0005], ["Al", "4d", 0, 0.4004, 0.0001], ["Sb", "2b", 0, 0.5, 0.7476], ["Sb", "4d", 0, 0.0994, 0.7503], ["Sb", "4d", 0, 0.2999, 0.7506]], "relaxed_in": "r²SCAN+rVV10", "starting_structure": "a calculated one from the Materials Project"}, "ground_state": {"method": "r²SCAN+rVV10", "program": "our DFT code", "energy_above_hull_meV_per_atom": 1, "magnetic_order": "none"}, "notes_on_the_results": {"notes": ["Aligned by the mean electrostatic potential, HSE06's valence-band top lies 0.19 eV below r²SCAN+rVV10's, and its conduction-band bottom 0.15 eV above r²SCAN+rVV10's, whose gap is 1.26 eV with the supercell's settings. These values leave out spin–orbit coupling, which narrows the ground state's gap by 0.22 eV. Unless it is said below, a deep level stays put while those edges move, so its depth changes by that edge's shift.", "The level (+1/−1) takes more than one electron at once, but there the charge 0 lies 0.00 eV higher, so near that a negative U isn't shown.", "At a charge of +1, it has 4 Sb at 2.62 Å, where Al had 4 Sb at 2.66 Å. At a charge of −1, it has 3 Sb at 2.65 Å and 3 Al at 3.04 to 3.15 Å, where Al had 4 Sb at 2.66 Å (of which 1 Sb is now 4.06 Å away), and lies 1.7 Å off the site.", "These energies put the crystal 1 meV per atom above its competing phases of other formulas, which is within the functional's error, so it is taken as level with them, which narrows the chemical potentials' range or fixes them.", "At a charge of −1 the defect can capture a hole from the valence-band top, which frees 1.38 eV. The atoms then rearrange, by 10.0 amu^½ Å in mass-weighted distance, and give 1.16 eV to phonons, so the emission peaks at 0.22 eV. An atom moves by 1.5 Å or more, so that distance is too long if a like site lies nearer. By the forces that set off that motion, the phonons' mean energy is 11 meV, and so the Huang–Rhys factor is 104. That makes the band 0.27 eV wide at half its height in the cold, and 0.58 eV at 300 K. The two states' parabolas cross 0.01 eV up, which is the classical barrier to capture without light. Any error in HSE06's gap passes into these energies. This capture is at the level (0/−1), 1.38 eV above the valence-band top and 0.22 eV below the conduction-band bottom. That isn't among the levels above, since the state at a charge of 0 misses being stable by 0.00 eV where it comes nearest. In that state, with one unpaired electron and 42% of the atoms' spin on one Si and one Sb, it has 4 Sb at 2.65 to 2.68 Å, where Al had 4 Sb at 2.66 Å. One pair of parabolas doesn't describe so long a move, so the phonons' energy, the Huang–Rhys factor and the barrier can't be trusted. By these energies so much of what the capture frees goes to phonons that it would hardly give light, so its peak and width are only for information. In our tests in GaN, this method's emission peaks were 0.15 to 0.9 eV too low."]}, "run_times": {"this_property": ["Our DFT code, r²SCAN single point, 2 runs (10 atoms): 7 s (36 k-points) and 18 s (200 k-points) on 4 vCPUs (Intel Xeon).", "Our DFT code, r²SCAN single point with band energies, 4 runs (10 atoms): from 9 s (36 k-points, bands at 10 k-points) to 20 s (36 k-points, bands at 62 k-points) on 4 vCPUs, summing to 60 s.", "Our DFT code, HSE06 single point with band energies (10 atoms, 64 k-points, bands at 3 k-points): 2.0 min on 16 vCPUs (AMD EPYC).", "Our DFT code, r²SCAN DFPT Γ-point phonons, permittivity and Born charges with their ground state (10 atoms, 64 k-points, 432-point k-mesh for the density and further k-points of its own for the field's response): 2.0 min on 16 vCPUs (AMD EPYC).", "pydefect, finite-size charge corrections, 12 runs: 2 to 3 s each on 4 vCPUs (Intel Xeon), summing to 26 s.", "Its runs, timed or not, include those on the perfect crystal, and any on an element, but not those behind its hull of competing phases."]}}